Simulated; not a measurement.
{"material": "amorphous SiO₂/largely crystalline HfO₂ with an oxide layer of 50% Al and 50% Ce, at 10.9×10¹⁴ cations/cm²", "family": "thinner and thicker dipole layers between amorphous silica and largely crystalline hafnia", "design": {"dopant": "Al", "codopant": "Ce", "share": 50, "cations": 12}, "added_cations_1e14_per_cm2": {"Al": 5.44, "Ce": 5.44}, "method": "Learned potentials made this structure. NEP89 quenched the two films, and PET-MAD relaxed them, and then, with every mass set to 25 u, melted the middle of the stack at 5000 K, held it at 3200 K for 4.5 ps, cooled it to 1400 K in 9 ps and then to 100 K, and relaxed it. r²SCAN at 500 eV (PAW, Γ point, dipole correction) then relaxed it for up to 12 steps, towards 0.12 eV/Å. Atoms tagged 0 stayed where the potentials put them, and those tagged 2 moved as one body. The undoped stacks' and crystalline oxides' values were calculated beforehand in the DFT code, with the same PAW files. A threshold shift is the vacuum step of a blank, which is the same stack with a layer of HfO₂, less this stack's. The blank's layer has as many cations as this one. What HSE06 adds to the blank is taken from a blank with eight. No cell was tested for whether bonds still join the silica to the hafnia.", "check_against_measurements": "At this dose the method failed its check. With La, Al and Y, mean shifts from the blank were 0.37 V off, where predicting no shift gives 0.29, though the three came out in the measured order. From the stack with no layer, which wasn't the check's zero, they were 0.20 V off. The measured values were interpolated or scaled from other doses, and the other elements and quantities are unchecked at this one. Measured with Al alone, in other stacks: +40 mV for each 10¹⁴/cm² (Suarez-Segovia et al., IEEE Electron Device Letters), and +0.12 V for 0.56 nm of its oxide (Zheng et al., IEEE Transactions on Electron Devices, 2022). No measured shift was compared for Ce.", "limits": "There is no silicon channel, gate metal or fixed charge, and the layer was put at the interface by hand. The potentials have no explicit long-range electrostatics. PET-MAD's energies favour large dipoles more than r²SCAN's do, so it probably exaggerates differences between layers. The slab's free faces can set its gap. The melt's height is fixed by an assumed volume for each oxide, which the added thickness mostly repeats.", "note": "This is one small glass. Its step scatters from glass to glass by 0.6 to 1.2 V, depending on the layer, so only the mean of many is a prediction. A state's shares are as the DFT code divides it among the atoms, and another division would give other shares.", "zero_of_the_shifts": "The blank only adds HfO₂ to HfO₂, which should shift nothing, yet its vacuum step lies 0.41 ± 0.05 V from that of the stack with no layer, for an unknown cause. So the zero of these shifts is unsure by about that much, and those from the blank were mostly more negative than the measured ones.", "threshold_shift_of_all_cells_V": {"mean": -0.475, "standard_error": 0.065, "cells": 122, "mean_from_the_stack_with_no_layer": -0.058}, "r2SCAN": {"vacuum_step_hafnia_less_silica_eV": -1.552, "slab_gap_eV": 0.868, "highest_filled_state_shares": {"O": 0.72, "Si": 0.01, "Hf": 0.0, "Al": 0.0, "Ce": 0.27}, "lowest_empty_state_shares": {"O": 0.03, "Si": 0.0, "Hf": 0.0, "Al": 0.0, "Ce": 0.97}, "threshold_shift_V": 0.094, "largest_force_left_eV_per_angstrom": 0.064, "dopants": {"Al": {"effective_coordination_number": 4.01, "oxygen_bond_angstrom": 1.768, "share_of_its_oxygens_on_Si": 0.45, "share_of_its_oxygens_on_Hf": 0.35}, "Ce": {"effective_coordination_number": 4.56, "oxygen_bond_angstrom": 2.189, "share_of_its_oxygens_on_Si": 0.23, "share_of_its_oxygens_on_Hf": 0.53}}, "Si_O_Si_bridges": 41, "oxygens_on_one_Si": 14, "O_O_bonds": 0}, "structure_from_the_learned_potentials": {"cell_angstrom": [10.5, 10.5, 30.0], "elements": "O O O O O O O O O Si O O Si Si O Si Si Si O O O O O O O Si O O O O O Si O O O O O O O O O O Si Si Si O Si O O O Si O O O Si Si O O Si Si Si O Si O Si Si O O Si O Si Si O Hf O O O O O O O Hf Hf O O O Hf Hf O Hf O O O Hf Hf O Hf O O O Hf O O O O O O Hf O O O O Hf O O Hf O Hf Hf O O O O Hf O Hf O O O O O Hf O Hf Hf O Hf Hf O Hf O Hf O O O Al O O Al O Ce O O O O O O O Ce Ce Ce Al O Ce Al O O Ce O Al O O O O O Al O", "tags": "100100010010101110101101110110001101111000110010000000101110111110110000222121121221112121122211111112121211212221111122122112111222221221222122111111111111111111111111111111111", "positions_angstrom": [[2.461, 2.593, 10.027], [7.977, 2.748, 6.805], [0.426, 9.484, 7.387], [3.539, 9.53, 17.24], [2.584, 2.646, 5.678], [4.185, 0.449, 6.139], [9.515, 9.741, 5.201], [1.574, 5.708, 9.842], [2.039, 4.202, 7.704], [7.746, 1.691, 8.001], [4.893, 0.95, 16.032], [6.371, 1.012, 7.544], [2.618, 1.141, 9.407], [0.568, 9.525, 5.761], [7.093, 10.203, 13.924], [5.294, 5.04, 9.638], [1.251, 6.693, 11.142], [9.56, 9.828, 8.175], [2.428, 5.924, 17.587], [1.297, 8.131, 5.264], [8.59, 6.13, 10.007], [4.071, 0.446, 9.714], [8.597, 4.931, 5.564], [9.175, 9.349, 17.291], [7.666, 2.196, 9.558], [5.053, 3.082, 12.005], [0.085, 3.268, 6.176], [0.384, 9.863, 12.281], [8.197, 5.127, 12.454], [8.351, 9.051, 7.42], [9.152, 0.88, 8.005], [5.559, 10.349, 6.797], [4.003, 3.276, 16.685], [1.538, 8.2, 10.639], [2.138, 6.81, 7.439], [1.496, 0.244, 10.123], [9.809, 9.423, 9.742], [6.146, 1.937, 11.723], [7.461, 4.736, 15.085], [9.245, 4.48, 8.148], [2.243, 1.184, 7.83], [7.773, 6.522, 7.515], [0.638, 9.546, 10.705], [5.979, 7.537, 11.505], [9.147, 3.828, 6.639], [1.614, 5.299, 5.381], [8.194, 0.83, 13.567], [8.038, 7.598, 5.178], [1.598, 0.23, 5.428], [6.657, 4.666, 8.774], [1.607, 3.85, 6.186], [4.051, 5.562, 8.697], [10.165, 6.702, 6.544], [6.602, 9.758, 5.657], [7.274, 1.234, 10.815], [1.216, 6.734, 6.104], [1.738, 10.154, 14.67], [5.706, 6.154, 10.731], [5.243, 9.831, 9.588], [2.69, 1.112, 6.261], [8.666, 6.374, 11.594], [5.126, 8.594, 10.609], [0.636, 0.258, 13.604], [6.682, 10.431, 10.058], [4.987, 9.892, 16.526], [8.066, 5.465, 8.695], [4.775, 3.815, 10.566], [9.654, 0.397, 14.342], [8.619, 6.443, 6.142], [5.19, 9.317, 8.029], [2.451, 5.576, 8.452], [8.099, 9.102, 5.808], [5.63, 3.985, 23.005], [4.16, 7.486, 24.392], [2.864, 2.239, 24.767], [4.035, 5.724, 21.09], [5.306, 9.235, 24.818], [9.245, 1.69, 17.734], [1.177, 5.778, 21.205], [8.159, 3.987, 22.815], [7.682, 5.649, 17.378], [6.746, 5.735, 23.295], [1.495, 2.238, 23.292], [3.963, 2.387, 20.935], [1.104, 7.437, 19.238], [7.157, 0.363, 19.482], [1.497, 9.237, 23.29], [2.53, 5.837, 19.668], [0.058, 2.235, 24.819], [5.306, 0.661, 20.565], [6.26, 9.498, 17.369], [2.865, 9.24, 24.765], [2.863, 5.741, 24.766], [4.16, 0.485, 24.395], [10.354, 3.922, 20.67], [6.502, 2.274, 21.151], [5.144, 4.038, 20.778], [3.432, 0.045, 19.899], [7.104, 7.572, 15.236], [5.654, 4.126, 13.089], [7.773, 9.068, 18.669], [2.91, 7.487, 22.807], [5.842, 9.282, 21.217], [5.304, 5.735, 24.817], [10.456, 3.773, 11.708], [8.114, 5.738, 24.771], [9.074, 4.037, 18.968], [7.7, 2.318, 19.248], [0.38, 3.988, 23.005], [9.148, 9.31, 20.434], [0.381, 7.488, 23.004], [0.058, 9.237, 24.818], [9.41, 7.487, 24.397], [3.715, 2.451, 12.654], [1.171, 2.135, 21.145], [7.785, 5.707, 19.429], [1.147, 9.21, 21.142], [2.346, 9.16, 19.005], [4.158, 3.984, 24.395], [8.16, 0.487, 22.813], [1.56, 1.68, 16.624], [8.116, 2.239, 24.772], [8.161, 7.486, 22.813], [0.02, 0.364, 17.11], [3.959, 4.403, 18.998], [6.747, 2.237, 23.297], [6.571, 7.453, 19.287], [5.025, 1.68, 18.76], [10.348, 5.204, 16.285], [2.909, 0.487, 22.809], [5.632, 0.487, 23.005], [9.412, 0.486, 24.396], [0.381, 0.487, 23.001], [1.495, 5.738, 23.291], [5.234, 7.412, 20.805], [5.306, 2.236, 24.822], [6.748, 9.236, 23.295], [10.353, 0.406, 20.869], [5.634, 7.486, 23.004], [9.41, 3.986, 24.399], [8.115, 9.239, 24.77], [10.22, 7.514, 20.737], [2.907, 3.987, 22.811], [0.057, 5.737, 24.82], [9.134, 7.265, 18.927], [5.345, 2.228, 17.144], [2.316, 7.376, 15.112], [4.938, 5.802, 16.117], [3.866, 4.952, 17.237], [9.252, 5.689, 20.905], [2.861, 2.193, 14.961], [1.351, 4.026, 19.353], [10.246, 6.754, 11.783], [2.646, 4.262, 14.416], [4.671, 9.059, 15.14], [9.238, 2.099, 20.602], [1.26, 9.003, 17.067], [6.521, 5.77, 21.198], [3.606, 6.138, 14.073], [1.744, 3.516, 11.817], [8.779, 3.754, 16.523], [6.251, 8.679, 14.254], [1.221, 1.755, 13.391], [2.656, 2.208, 19.264], [7.375, 4.026, 13.5], [2.29, 6.078, 12.238], [3.638, 7.718, 19.583], [0.185, 7.002, 17.106], [7.005, 2.706, 17.214], [6.711, 6.089, 15.968], [7.601, 7.649, 11.767], [0.845, 0.316, 19.019], [7.959, 2.391, 14.017], [5.356, 7.645, 13.011], [8.414, 0.856, 11.915], [2.575, 8.989, 15.73], [6.556, 4.049, 19.378]]}, "structure_after_r2SCAN": {"cell_angstrom": [10.5, 10.5, 30.0], "elements": "O O O O O O O O O Si O O Si Si O Si Si Si O O O O O O O Si O O O O O Si O O O O O O O O O O Si Si Si O Si O O O Si O O O Si Si O O Si Si Si O Si O Si Si O O Si O Si Si O Hf O O O O O O O Hf Hf O O O Hf Hf O Hf O O O Hf Hf O Hf O O O Hf O O O O O O Hf O O O O Hf O O Hf O Hf Hf O O O O Hf O Hf O O O O O Hf O Hf Hf O Hf Hf O Hf O Hf O O O Al O O Al O Ce O O O O O O O Ce Ce Ce Al O Ce Al O O Ce O Al O O O O O Al O", "tags": "100100010010101110101101110110001101111000110010000000101110111110110000222121121221112121122211111112121211212221111122122112111222221221222122111111111111111111111111111111111", "positions_angstrom": [[2.515, 2.635, 9.969], [7.977, 2.748, 6.805], [0.426, 9.484, 7.387], [3.395, 9.823, 17.074], [2.584, 2.646, 5.678], [4.185, 0.449, 6.139], [9.515, 9.741, 5.201], [1.516, 5.759, 9.797], [2.039, 4.202, 7.704], [7.746, 1.691, 8.001], [4.761, 1.179, 15.8], [6.371, 1.012, 7.544], [2.604, 1.16, 9.4], [0.568, 9.525, 5.761], [6.97, 10.331, 13.904], [5.291, 5.027, 9.625], [1.193, 6.759, 11.079], [9.56, 9.828, 8.175], [2.271, 6.152, 17.343], [1.297, 8.131, 5.264], [8.569, 6.196, 9.978], [4.018, 0.406, 9.731], [8.597, 4.931, 5.564], [9.046, 9.553, 17.108], [7.615, 2.191, 9.558], [4.93, 3.065, 11.944], [0.085, 3.268, 6.176], [0.262, 9.942, 12.259], [8.175, 5.114, 12.402], [8.351, 9.051, 7.42], [9.152, 0.88, 8.005], [5.559, 10.349, 6.797], [3.81, 3.445, 16.522], [1.488, 8.278, 10.649], [2.138, 6.81, 7.439], [1.432, 0.34, 10.148], [9.768, 9.435, 9.745], [6.02, 1.891, 11.715], [7.276, 4.885, 14.94], [9.245, 4.48, 8.148], [2.243, 1.184, 7.83], [7.773, 6.522, 7.515], [0.58, 9.623, 10.696], [5.934, 7.526, 11.481], [9.147, 3.828, 6.639], [1.614, 5.299, 5.381], [8.093, 0.927, 13.558], [8.038, 7.598, 5.178], [1.598, 0.23, 5.428], [6.657, 4.666, 8.774], [1.607, 3.85, 6.186], [4.051, 5.562, 8.697], [10.165, 6.702, 6.544], [6.602, 9.758, 5.657], [7.194, 1.246, 10.81], [1.216, 6.734, 6.104], [1.718, 10.398, 14.498], [5.665, 6.114, 10.768], [5.209, 9.82, 9.581], [2.69, 1.112, 6.261], [8.622, 6.381, 11.566], [5.085, 8.551, 10.56], [0.518, 0.42, 13.512], [6.638, 10.415, 10.08], [4.838, 10.141, 16.347], [8.066, 5.465, 8.695], [4.764, 3.774, 10.492], [9.571, 0.493, 14.35], [8.619, 6.443, 6.142], [5.19, 9.317, 8.029], [2.451, 5.576, 8.452], [8.099, 9.102, 5.808], [5.508, 4.243, 22.751], [4.038, 7.743, 24.139], [2.742, 2.496, 24.514], [3.874, 5.978, 20.852], [5.185, 9.493, 24.564], [9.089, 1.926, 17.493], [1.041, 6.044, 20.956], [8.037, 4.244, 22.561], [7.529, 5.828, 17.195], [6.624, 5.993, 23.042], [1.374, 2.496, 23.039], [3.792, 2.642, 20.691], [0.933, 7.672, 18.984], [7.011, 0.59, 19.28], [1.375, 9.495, 23.036], [2.384, 6.103, 19.427], [-0.064, 2.493, 24.565], [5.134, 0.901, 20.356], [6.129, 9.757, 17.159], [2.743, 9.498, 24.511], [2.741, 5.999, 24.513], [4.038, 0.743, 24.141], [10.211, 4.16, 20.434], [6.34, 2.52, 20.915], [4.982, 4.29, 20.556], [3.265, 0.319, 19.676], [6.986, 7.739, 15.16], [5.542, 4.116, 13.013], [7.618, 9.296, 18.472], [2.788, 7.745, 22.554], [5.678, 9.528, 20.974], [5.183, 5.992, 24.564], [10.203, 3.631, 11.13], [7.992, 5.996, 24.518], [8.921, 4.269, 18.753], [7.519, 2.54, 19.033], [0.258, 4.246, 22.752], [9.013, 9.554, 20.213], [0.259, 7.745, 22.751], [-0.064, 9.495, 24.564], [9.289, 7.744, 24.144], [3.565, 2.5, 12.601], [1.025, 2.395, 20.896], [7.629, 5.939, 19.228], [1.026, 9.458, 20.876], [2.148, 9.426, 18.836], [4.037, 4.242, 24.142], [8.038, 0.745, 22.56], [1.358, 1.918, 16.401], [7.994, 2.497, 24.519], [8.039, 7.744, 22.56], [-0.161, 0.592, 16.858], [3.8, 4.64, 18.776], [6.625, 2.495, 23.044], [6.406, 7.688, 19.052], [4.899, 1.9, 18.542], [10.18, 5.513, 16.077], [2.788, 0.745, 22.555], [5.51, 0.745, 22.752], [9.29, 0.743, 24.143], [0.259, 0.745, 22.748], [1.373, 5.996, 23.038], [5.07, 7.664, 20.568], [5.184, 2.494, 24.569], [6.626, 9.494, 23.041], [10.198, 0.664, 20.634], [5.512, 7.744, 22.751], [9.288, 4.244, 24.146], [7.994, 9.497, 24.517], [10.067, 7.748, 20.512], [2.785, 4.245, 22.558], [-0.065, 5.995, 24.566], [8.965, 7.502, 18.711], [5.198, 2.446, 16.93], [2.132, 7.611, 14.928], [4.781, 5.973, 15.946], [3.666, 5.128, 17.024], [9.111, 5.927, 20.688], [2.725, 2.365, 14.757], [1.195, 4.274, 19.108], [10.213, 6.738, 11.771], [2.53, 4.465, 14.347], [4.507, 9.236, 15.002], [9.091, 2.338, 20.361], [1.127, 9.256, 16.855], [6.364, 6.028, 20.96], [3.442, 6.307, 13.962], [1.45, 3.574, 11.557], [8.655, 3.974, 16.366], [6.112, 8.816, 14.183], [0.972, 1.947, 13.26], [2.503, 2.448, 19.014], [7.247, 4.07, 13.408], [2.234, 6.128, 12.148], [3.463, 7.986, 19.368], [0.015, 7.297, 16.879], [6.849, 2.927, 17.019], [6.549, 6.242, 15.81], [7.55, 7.642, 11.769], [0.676, 0.58, 18.782], [7.89, 2.492, 14.001], [5.277, 7.71, 12.97], [8.344, 0.924, 11.923], [2.487, 9.197, 15.564], [6.398, 4.287, 19.165]]}, "run_times": ["melt and quench of 2 cells with the learned potential PET-MAD, 64 runs (177 atoms): 2,208 to 4,843 s each on 4 vCPUs (AMD EPYC, Intel Xeon).", "r²SCAN relaxation, 127 runs (177 atoms): 506 to 12,526 s each on 16 vCPUs (AMD EPYC, Intel Xeon).", "HSE06 single point, 4 runs (177 atoms): 598 to 713 s each on 16 vCPUs (AMD EPYC).", "r²SCAN relaxation, with no result as it passed its time limit: 21,604 s on 16 vCPUs (AMD EPYC)."]}